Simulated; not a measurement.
{"title": "Selective deposition: Ru(tmm)(CO)₃ [tricarbonyl(trimethylenemethane)ruthenium] on a layer of the inhibitor SiMe₃(NMe₂) [(dimethylamino)trimethylsilane] on bare Ir(111)", "layer": {"each_molecule_binds_by": "SiMe₃(NMe₂) → SiC₅H₁₄N* + ½ H₂", "molecules_in_the_full_cell": 3, "molecules_per_nm2": 1.9, "note": "The layer is taken as given here, whether or not it would form and last at a process's temperature."}, "notation": "A star marks what is bound to the surface, and an inhibitor's group is written as its formula in square brackets.", "series": [{"series": "Selective deposition: Ru(tmm)(CO)₃ [tricarbonyl(trimethylenemethane)ruthenium] on a layer of SiMe₃(NMe₂) [(dimethylamino)trimethylsilane] on each surface", "what_changes": "the surface"}, {"series": "Selective deposition: each precursor on a layer of SiMe₃(NMe₂) [(dimethylamino)trimethylsilane] on bare Ir(111)", "what_changes": "the precursor"}, {"series": "Selective deposition: Ru(tmm)(CO)₃ [tricarbonyl(trimethylenemethane)ruthenium] on a layer of each inhibitor on bare Ir(111)", "what_changes": "the inhibitor"}], "method": {"slab": "The slab was cut from the bulk crystal, with 4 atomic layers. The lowest 2 are held at the bulk's places. Its pattern was then repeated in a wider cell. Learned potentials proposed the layer's packing. For this record DFT relaxed all but the 50 held atoms of the slab's 163 (Ir₁₀₀Si₃C₁₅H₄₂N₃), in a periodic cell of 13.55 by 13.55 Å at 120° (1.59 nm²) that is 27.5 Å high. Those atoms and that height are the full layer's.", "dft": "Plane-wave PAW DFT, with a cutoff of 570 eV (around which the plane waves fade out), a 2×2 mesh of k-points shifted from Γ by 0.5 and 0.5 of a step, Gaussian smearing of 0.2 eV and a dipole correction. Each gas is one molecule in a box, at the same cutoff. Structures were converged on r²SCAN+rVV10's own forces, to 0.05 eV/Å, or at worst 0.1, unless a doubt says otherwise, by our optimiser, in which a learned potential only chooses the next point. Each energy is then a single point with a search for lower electronic states, magnetic ones included. The values in optB88-vdW and rev-vdW-DF2 are such single points on r²SCAN+rVV10's structures, and not those methods' own minima or saddles.", "search": "The structures were proposed by the potential PET-MAD (PET-MAD-S 1.6, learned from r²SCAN without spin), with D3(BJ) added. For binding, the whole precursor was dropped on the layer from up to 32 starts, and the lowest were briefly annealed with the layer. A reaction's own start counts as bound too, unless the potential's way in to it has a hump that would hinder it. A lower start behind such a hump is noted, or listed as a reaction if it binds by over 1.8 eV. Each search's energies count from the lowest, in DFT, of a few forms of the layer alone, among them any lower one that it had itself made. These reactions were searched, unless a note says otherwise: the sort that is fastest on the clean face and up to two others, at the roomiest places that the layer leaves, and the likeliest of a few sorts of attack on the inhibitor. For each, the precursor was lowered into the layer from up to 32 starts, held with its bonds half made, and annealed. The lowest structures were climbed to saddles, or scanned along those bonds. Where the top was low, the precursor was also drawn back out by stages, to look for a higher point on its way in. DFT then converged the best path's top and its products, but didn't follow the path between them. A saddle has a negative curvature in DFT along the reacting bonds, and may have soft unstable motions besides. Where none was reached, the top is a structure that springs held, without the springs' energy, which can lie above or below the true saddle. Where the way in has a top too, the values are for the one whose free energy at 500 K is estimated to be higher, and each rate takes whichever is higher by its own method and temperature. A second learned potential also annealed some of the best structures, and its structure is used where DFT found that clearly lower. A lower pose or path, or another reaction altogether, may exist.", "states": "All of these are r²SCAN+rVV10's, unless a key names another method. An atom's number is its place in the cell, and a bonded neighbour is any atom within about 1.3 times the sum of the covalent radii, which at a saddle can be a mere contact. Energies count from the surface before the step, with any arriving gas far away. The dipole is the whole cell's, and is positive where its positive end is on top. The room above a site is the mean distance to the inhibitors' nearest heavy atom from points 1.5, 3 and 4.5 Å above it, each counted up to 6 Å. Positions are those of the precursor and the atoms that hold it, with the vacuum along +z.", "rates": "Rates are by transition-state theory, from each named method's energies on r²SCAN+rVV10's structures, with a value for each temperature. The spread is the range of the methods' logarithms. rev-vdW-DF2 and optB88-vdW are close kin, so their agreement shows little. Gases are ideal, with their translation, rigid rotation, symmetry number and spin. Estimated vibrations come from a rule of ours, which turns a gas's rigid motions into soft vibrations and is fitted to calculated ones, so their prefactors are only typical ones. On 919 calculated states, most of them outside that fit, it misses the free energy's thermal part by 12% on average (about 13-fold in a rate at 280 °C), and by far more with bulky ligands, so it's shifted to match a like calculated state where there is one. For a bulky precursor that is bonded or reacting on an insulator's layer, that shift instead comes from fits of ours to how tightly its structure is held, made on about 4,000 calculated states. With each face left out in turn, they miss those states' thermal part by 5% on average (about threefold in a rate at 250 °C). They're less sure in the most crowded states, and at a top that is no saddle. On a conductor's layer the same fits are used, and are less sure, since they were made on insulators. They're corrected there by half of their mean miss on the clean face, for that precursor or else for others. Every site is taken to cover 0.2 nm², to match the calculated one, to ignore its neighbours and to trap each molecule that strikes it while it's empty. Desorption follows from that by detailed balance. “At once” marks a constant over kT/h, about 10¹³ s⁻¹, where this theory fails and no spread is given. A reaction's rate is how fast an unreacted site is converted for good, if that were its only reaction. A product can fall back until its by-product leaves, or until a further step uses it up, which is assumed to take a second. Only the time that a site spends unreacted is counted, so a rate can exceed that step's. A reaction with no barrier, whose product lies below the bound molecule, is taken straight from the gas, with no wait as that molecule, so its rate is an upper limit. An H atom that splits off an arriving molecule on a metal is assumed not to return. The rate includes the wait for a molecule, so it can't exceed the collisions, and methods that all reach that limit may still differ on the barrier. Tunnelling, other conformers and a weakly bound molecule's free gliding are left out, so the spread isn't the whole error. These are single steps on an ideal face, and not rates of growth."}, "known_errors": ["This method's transition states missed our check against measurements: r²SCAN+rVV10 put 18 of 19, mostly of small molecules on silicon and metals, lower against the gas than experiments do, and was off by 0.38 eV on average (76% of their mean size, or 3.7 decades in a rate at 250 °C), and rev-vdW-DF2 by 0.30 eV (59%). A second check judged r²SCAN+rVV10's mean errors by pass marks that we fixed beforehand. Its measurements are mostly of small molecules, and its desorptions mostly of weakly bound ones, near 200 K. The 55 free-energy barriers to desorption from metals were 22% off, mostly too high, which passes, but is no better than guessing one value for all (rev-vdW-DF2 was 30% off, mostly too low, and misses). Without Au and Ag r²SCAN+rVV10's error is 32%, which would miss. The 31 on bare oxides and graphite were 18% off, which passes (rev-vdW-DF2 was 29% off, and misses). The 20 prefactors of desorption were 1.5 decades off, mostly too high, which only just passes, but is no better than guessing one value for all. The 16 free-energy barriers to a first reaction on metals were 26% off, mostly too low, which misses (rev-vdW-DF2 was 26% off, mostly too low, and misses). The 14 free-energy barriers to a layer's decomposition on metals were 51% off, mostly too high, which misses, and is no better than guessing one value for all (rev-vdW-DF2 was 50% off, and misses). The worst was four times too high, in a perfect layer that left its fragments no free site, and 3 more layers gave no value. The 10 chances that a precursor reacts at a collision were 4.2 decades off, too high in 8, which misses, and is no better than guessing one value for all (rev-vdW-DF2 was 4.0 decades off, too high in 8, and misses). About half of those references are our estimates from the dose that saturates a face, whereas the calculation is for its best site. The 12 chances that H₂ or CH₄ reacts at a collision with a metal were 1.6 decades off, too high in 12, which passes (rev-vdW-DF2 was 1.0 decades off, too high in 10, and passes). The 43 full layers' densities were 27% off, which misses. On metals the outcome was right for 42 of 43 molecules that react on heating, and 18 of 27 that leave whole, which misses. Another 5 of its slowest cases hadn't ended. No rate was checked for a precursor of Mo, Ru or Hf, on a native oxide, or for any precursor on a layer.", "The layer is one packing in a small periodic cell, on an ideal slab, and a missing molecule repeats in every cell. A real layer has a range of gaps, and boundaries and dirt, and can spread aside to make room. A co-reactant can also change it, as by hydrolysing a silane's remaining ligands. So these numbers don't say whether a real film grows. No barrier in a layer has been checked against a measurement.", "Forty cases on layers were searched again, from another seed and with twice the effort. In r²SCAN+rVV10, 76 bound states moved by 0.06 eV on average (5% of the binding), and three were lower by 0.2 to 0.9 eV. 126 reactions' tops moved by 0.15 eV (13% of their mean distance from the gas's level): 12 were lower by 0.2 to 1.3 eV, and 14 higher by 0.2 to 1.0. So the fastest rate at 250 °C moved over a hundredfold on 17 of 75 faces. Both searches share their potentials and their rules for sites, and can miss the same path.", "Outside the rates, energies are electronic ones, extrapolated to no smearing, with no zero-point, thermal or entropy terms and no spin–orbit coupling. They hold for this slab and coverage, and the slab's size wasn't varied for this case.", "These are calculated steps on ideal slabs, and no forecast of whether or where a film grows, even where the methods agree. A rule that we built on such steps called 22 of 50 published cases of selective deposition rightly (44%), where always saying “no selectivity” gets 25."], "on_the_full_layer": {"the_layer_alone": {"room_above_the_roomiest_site_Å": 2.9, "work_function_eV": 3.51, "dipole_e_Å": 1.88}, "binding": {"doubts": ["Some of these results are doubtful; see the notes after them."], "value": {"quantity": "adsorption energy of the whole precursor, which is negative where it binds", "eV": {"r²SCAN+rVV10": -0.68, "optB88-vdW": -0.77, "rev-vdW-DF2": -0.53}, "agreement": "The slab's 3 methods with dispersion agree on the sign, and span 0.24 eV, or 35% of r²SCAN+rVV10's value."}, "held_by": "no bond or hydrogen bond, going by distances", "shortest_distances_Å": {"its C to an inhibitor's H": 2.53}, "height_of_its_Ru_above_the_undisturbed_layer's_highest_heavy_atom_Å": 1.1, "bader_charge_of_the_bound_molecule_e": -0.02, "notes_on_the_results": {"doubts": ["The whole precursor also has a lower state between the inhibitors. In r²SCAN+rVV10 it lies at -1.53 eV from the gas, and a held structure on that way in at +1.03. The rates don't wait in it, and so may be too high where it's cool."]}}, "reactions": [{"sort": "scission of one of its C–H bonds", "equation": "Ru(tmm)(CO)₃ → C₇H₅O₃Ru* + H*, by C–H scission"}, {"sort": "scission of its Ru–CO bond", "equation": "Ru(tmm)(CO)₃ → Ru(tmm)(CO)₂* + CO*"}], "not_searched": ["No attack on the inhibitor was searched, since none of the usual sorts suits it and this precursor."], "rates": {"celsius": [150, 250, 350], "gas_pressure_Pa": 10, "log10_collisions_with_a_site_per_second": [4.2, 4.2, 4.1], "the_whole_molecule": {"vibrations": "estimated", "entropy_of_adsorption_J_per_mol_K_at_250_C_and_1_bar": -184, "desorption": {"log10_prefactor_per_second_at_250_C": 17.6, "arrhenius_activation_energy_eV_at_250_C": {"r²SCAN+rVV10": 0.57, "optB88-vdW": 0.66}, "log10_rate_constant_per_second": {"r²SCAN+rVV10": [10.8, 12.1, 12.9], "rev-vdW-DF2": [12.6, "at once", "at once"], "optB88-vdW": [9.7, 11.2, 12.2], "spread": [2.9, null, null]}}, "log10_share_of_sites_taken_if_it_did_not_react": {"r²SCAN+rVV10": [-6.5, -7.9, -8.8], "rev-vdW-DF2": [-8.4, -9.4, -10.0], "optB88-vdW": [-5.5, -7.1, -8.1], "spread": [2.9, 2.3, 1.9]}}, "reactions": [{"equation": "Ru(tmm)(CO)₃ → C₇H₅O₃Ru* + H*, by C–H scission"}, {"equation": "Ru(tmm)(CO)₃ → Ru(tmm)(CO)₂* + CO*"}]}}, "on_the_layer_with_one_molecule_missing": {"the_layer_alone": {"room_above_the_roomiest_site_Å": 5.9, "work_function_eV": 3.91, "dipole_e_Å": 1.53}, "binding": {"value": {"quantity": "adsorption energy of the whole precursor, which is negative where it binds", "eV": {"r²SCAN+rVV10": -1.26, "optB88-vdW": -1.01, "rev-vdW-DF2": -0.9}, "agreement": "The slab's 3 methods with dispersion agree on the sign, and span 0.36 eV, or 29% of r²SCAN+rVV10's value."}, "held_by": "bonding of its C to the face's Ir", "shortest_distances_Å": {"its C to the face's Ir": 2.14}, "height_of_its_Ru_above_the_undisturbed_layer's_highest_heavy_atom_Å": -0.6, "bader_charge_of_the_bound_molecule_e": -0.43}, "reactions": [{"sort": "scission of one of its C–H bonds", "equation": "Ru(tmm)(CO)₃ → C₇H₅O₃Ru* + H*, by C–H scission, where the product has changes beyond this equation (1 CO parted from the Ru)", "outcome": "DFT converged a saddle, which in the learned potential leads from the whole precursor to the products. On the way in between the inhibitors, the potential found no hump that lay above both its own top of the reaction and a level 1.1 eV under the gas. That top lies below the bound precursor, so no barrier from there was found.", "doubts": ["Some of these results are doubtful; see the notes after them."], "values": [{"quantity": "energy of the saddle, from the layer and the gas apart", "eV": {"r²SCAN+rVV10": -3.84, "optB88-vdW": -3.04, "rev-vdW-DF2": -3.11}, "agreement": "The slab's 3 methods with dispersion agree on the sign, and span 0.80 eV, or 21% of r²SCAN+rVV10's value."}, {"quantity": "that top less the same reaction's on the clean face, each from its own reactants apart, in its own cell and at its own best site, which needn't be the same one", "eV": {"r²SCAN+rVV10": -0.86, "optB88-vdW": -0.95, "rev-vdW-DF2": -0.83}, "agreement": "The slab's 3 methods with dispersion agree on the sign, and span 0.12 eV, or 14% of r²SCAN+rVV10's value."}, {"quantity": "reaction energy with all the products on the surface, from the layer and the gas apart", "eV": {"r²SCAN+rVV10": -4.26, "optB88-vdW": -3.46, "rev-vdW-DF2": -3.52}, "agreement": "The slab's 3 methods with dispersion agree on the sign, and span 0.80 eV, or 19% of r²SCAN+rVV10's value."}], "states": [{"state": "the reaction's top", "energy_eV": -3.84, "lengths_Å": {"C146–H151": 1.45, "H151–Ir100": 1.65, "C146–Ir100": 2.19}, "height_of_its_Ru_above_the_undisturbed_layer's_highest_heavy_atom_Å": -2.7, "bonded_neighbours_Å": {"Ir100": "H151 1.65, C146 2.19, 9 Ir at 2.68 to 2.82", "C146": "H150 1.09, C145 1.47, Ir82 2.12, Ir100 2.19", "H151": "Ir100 1.65"}, "bader_charges_e": {"Ir100": 0.04, "C146": -0.23, "H151": 0.01}, "work_function_eV": 4.11, "dipole_e_Å": 1.35}, {"state": "the products on the surface", "energy_eV": -4.26, "lengths_Å": {"C146–H151": 2.77, "H151–Ir100": 1.7, "C146–Ir100": 2.08}, "height_of_its_Ru_above_the_undisturbed_layer's_highest_heavy_atom_Å": -2.7, "bonded_neighbours_Å": {"Ir100": "H151 1.70, C146 2.08, 9 Ir at 2.64 to 2.84", "C146": "H150 1.10, C145 1.46, Ir100 2.08, Ir82 2.12", "H151": "Ir100 1.70, Ir85 1.89"}, "bader_charges_e": {"Ir100": 0.11, "C146": -0.26, "H151": -0.11}, "work_function_eV": 4.15, "dipole_e_Å": 1.31}], "positions_Å": {"the reaction's top": "Ir79 -4.09 13.32 12.85; Ir82 -2.76 10.91 12.62; Ir83 -1.34 13.34 12.59; Ir86 -1.32 8.57 12.67; Ir87 0.06 10.94 12.67; Ir100 -4.08 8.58 12.72; Ru143 -1.39 11.87 14.76; C144 -1.46 8.68 14.78; C145 -2.36 9.80 15.19; C146 -3.55 9.95 14.34; C147 -2.22 10.57 16.36; H148 -0.48 8.73 15.26; H149 -1.95 7.75 15.10; H150 -4.37 10.47 14.84; H151 -4.13 8.62 14.37; H152 -3.10 11.07 16.77; H153 -1.45 10.31 17.07; C154 -4.15 13.43 14.65; O155 -4.23 13.53 15.81; C156 0.36 11.07 14.69; O157 1.26 10.77 15.41; C158 -0.88 13.04 16.11; O159 -0.54 13.77 16.94"}, "notes_on_the_results": {"doubts": ["Bonds that the equation doesn't show have changed in the reaction's top (Ru143–C154 parted), and its energy includes that.", "Bonds that the equation doesn't show have changed in the products on the surface (Ru143–C154 parted), and its energy includes that."]}}, {"sort": "the reaction of a pose as DFT relaxed it", "equation": "Ru(tmm)(CO)₃ → its products* (Ru–C parted)", "outcome": "A pose that the learned potential had reached from the gas, with springs keeping the precursor whole, reacted as DFT relaxed it. No barrier before that pose was searched for.", "values": [{"quantity": "reaction energy with all the products on the surface, from the layer and the gas apart", "eV": {"r²SCAN+rVV10": -3.93, "optB88-vdW": -3.16, "rev-vdW-DF2": -3.21}, "agreement": "The slab's 3 methods with dispersion agree on the sign, and span 0.77 eV, or 20% of r²SCAN+rVV10's value."}], "states": [{"state": "the products on the surface", "energy_eV": -3.93, "height_of_its_Ru_above_the_undisturbed_layer's_highest_heavy_atom_Å": -2.7, "bonded_neighbours_Å": {"Ru143": "C158 1.86, C156 1.92, C147 2.22, C145 2.30, Ir83 2.62, Ir87 2.70, Ir82 2.74"}, "bader_charges_e": {"Ru143": 0.63}, "work_function_eV": 4.1, "dipole_e_Å": 1.36}]}], "not_searched": ["No further reaction was searched, since in the learned potential the precursor reacts freely with the face itself."], "rates": {"celsius": [150, 250, 350], "gas_pressure_Pa": 10, "log10_collisions_with_a_site_per_second": [4.2, 4.2, 4.1], "the_whole_molecule": {"vibrations": "estimated", "entropy_of_adsorption_J_per_mol_K_at_250_C_and_1_bar": -188, "desorption": {"log10_prefactor_per_second_at_250_C": 17.8, "arrhenius_activation_energy_eV_at_250_C": {"r²SCAN+rVV10": 1.18, "rev-vdW-DF2": 0.82, "optB88-vdW": 0.93}, "log10_rate_constant_per_second": {"r²SCAN+rVV10": [3.7, 6.4, 8.2], "rev-vdW-DF2": [8.0, 9.9, 11.2], "optB88-vdW": [6.7, 8.9, 10.3], "spread": [4.3, 3.5, 3.0]}}, "log10_share_of_sites_taken_if_it_did_not_react": {"r²SCAN+rVV10": [-0.1, -2.2, -4.1], "rev-vdW-DF2": [-3.8, -5.8, -7.0], "optB88-vdW": [-2.5, -4.7, -6.1], "spread": [3.7, 3.6, 2.9]}}, "reactions": [{"equation": "Ru(tmm)(CO)₃ → C₇H₅O₃Ru* + H*, by C–H scission, where the product has changes beyond this equation (1 CO parted from the Ru)", "vibrations": "estimated", "over_its_transition_state_from_the_bound_molecule": {"log10_rate_constant_per_second": {"r²SCAN+rVV10": ["at once", "at once", "at once"], "rev-vdW-DF2": ["at once", "at once", "at once"], "optB88-vdW": ["at once", "at once", "at once"]}}, "log10_reverse_rate_constant_per_second": {"r²SCAN+rVV10": [7.8, 8.7, 9.3], "rev-vdW-DF2": [8.0, 8.8, 9.4], "optB88-vdW": [7.8, 8.7, 9.3], "spread": [0.2, 0.1, 0.1]}, "log10_chance_that_a_colliding_molecule_reacts_before_it_leaves": {"r²SCAN+rVV10": [0.0, 0.0, 0.0], "rev-vdW-DF2": [0.0, 0.0, 0.0], "optB88-vdW": [0.0, 0.0, 0.0], "spread": [0.0, 0.0, 0.0]}, "log10_rate_per_site_per_second_if_it_were_the_only_reaction": {"r²SCAN+rVV10": [4.2, 4.2, 4.1], "rev-vdW-DF2": [4.2, 4.2, 4.1], "optB88-vdW": [4.2, 4.2, 4.1], "spread": [0.0, 0.0, 0.0]}}, {"equation": "Ru(tmm)(CO)₃ → its products* (Ru–C parted)", "note": "No barrier was found on the path to its product, so its rate is an upper limit.", "vibrations": "estimated", "log10_rate_per_site_per_second_if_it_were_the_only_reaction": {"r²SCAN+rVV10": [4.2, 4.2, 4.1], "rev-vdW-DF2": [4.2, 4.2, 4.1], "optB88-vdW": [4.2, 4.2, 4.1], "spread": [0.0, 0.0, 0.0]}}]}}, "run_times": ["annealing of the layer with the learned potential PET-MAD and D3(BJ), 2 runs (142 to 163 atoms): 230 to 664 s each on 16 vCPUs (AMD EPYC, Intel Xeon).", "search for the precursor's poses on the layer with the learned potential PET-MAD and D3(BJ), 2 runs (159 to 180 atoms): 807 to 1,496 s each on 16 vCPUs (AMD EPYC, Intel Xeon).", "search for the precursor's reaction in the layer with the learned potential PET-MAD and D3(BJ), 3 runs (159 to 180 atoms): 2,418 to 5,020 s each on 16 vCPUs (AMD EPYC, Intel Xeon).", "r²SCAN+rVV10 relaxation of a molecule in the DFT code, with the learned potential PET-MAD choosing the steps (17 atoms): 77 s on 8 vCPUs (AMD EPYC).", "r²SCAN+rVV10 single point of a molecule in the DFT code, with a search for lower electronic states (17 atoms): 88 s on 8 vCPUs (AMD EPYC).", "r²SCAN+rVV10 relaxation, with the learned potential PET-MAD choosing the steps, 14 runs (142 to 180 atoms): 133 to 2,982 s each on 16 vCPUs (AMD EPYC, Intel Xeon).", "anneals by molecular dynamics, and relaxations with a learned potential, and not DFT, 6 runs (159 to 180 atoms): 144 to 209 s each on one shared H100.", "r²SCAN+rVV10 single point, with a search for lower electronic states, 14 runs (142 to 180 atoms): 1,826 to 5,657 s each on 16 vCPUs (AMD EPYC, Intel Xeon).", "r²SCAN+rVV10 held relaxation, with the learned potential PET-MAD choosing the steps, 2 runs (180 atoms): 351 to 421 s each on 16 vCPUs (Intel Xeon).", "r²SCAN+rVV10 search for a saddle in the DFT code, with the learned potential PET-MAD choosing the steps, 4 runs (159 to 180 atoms): 1,025 to 2,160 s each on 16 vCPUs (AMD EPYC, Intel Xeon).", "rev-vdW-DF2 single point, with a search for lower electronic states, 14 runs (142 to 180 atoms): 809 to 4,651 s each on 16 vCPUs (AMD EPYC, Intel Xeon).", "optB88-vdW single point, with a search for lower electronic states, 14 runs (142 to 180 atoms): 909 to 3,452 s each on 16 vCPUs (AMD EPYC, Intel Xeon).", "rev-vdW-DF2 single point of a molecule in the DFT code, with a search for lower electronic states (17 atoms): 53 s on 8 vCPUs (Intel Xeon).", "optB88-vdW single point of a molecule in the DFT code, with a search for lower electronic states (17 atoms): 62 s on 8 vCPUs (Intel Xeon)."]}